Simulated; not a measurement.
{"formula": "Mg2Ga9Sn", "space_group": "P4/mmm", "property": "electric field gradients and quadrupole couplings", "method": {"name": "r²SCAN", "program": "dft", "known_error": "In our tests on 74 crystals, 83 quadrupole couplings of various elements lay typically 10% from the measured ones, and within 25% four times in five, though small ones can be far off."}, "notes": ["The gradients are for atoms at rest. Vzz is the tensor's principal value of largest size. A coupling is the size of eQVzz/h, for the isotope's tabulated quadrupole moment Q (Stone, IAEA, INDC(NDS)-0833, 2021). A site's number counts its element's sites in the structure's order.", "Spin–orbit coupling is left out, which can move the gradients at and beside Sn. In our tests it moved some heavy elements' by next to nothing, and Bi's in Bi₂Se₃ by over half.", "The remaining notes are on the crystal's structure and ground state.", "r²SCAN puts grey tin, the reference for Sn, about 0.1 eV per atom too far below white tin, the metal (against the real difference in Mehl et al., arXiv:2010.07168). So a metal's formation energy can be about 0.1 eV too high for each Sn atom, as our fit to measured intermetallics also finds, with a wide scatter. That changes its energy above the hull only where elemental Sn is a competing phase."], "caution": "Some of these results are doubtful; see the notes after them.", "values": {"sites": {"Mg": {"Vzz_1e21_V_per_m2": -0.03}, "Ga1": {"Vzz_1e21_V_per_m2": 1.6, "asymmetry": 0.0, "Vzz_axis": "along c", "isotope": "69Ga", "quadrupole_coupling_size_MHz": 6.64, "highest_NQR_line_MHz": 3.32}, "Ga2": {"Vzz_1e21_V_per_m2": 2.53, "asymmetry": 0.07, "Vzz_axis": "at right angles to c", "isotope": "69Ga", "quadrupole_coupling_size_MHz": 10.5, "highest_NQR_line_MHz": 5.24}, "Ga3": {"Vzz_1e21_V_per_m2": 3.15, "asymmetry": 0.0, "Vzz_axis": "along c", "isotope": "69Ga", "quadrupole_coupling_size_MHz": 13.0, "highest_NQR_line_MHz": 6.52}, "Ga4": {"Vzz_1e21_V_per_m2": -1.49, "asymmetry": 0.5, "Vzz_axis": "at right angles to c", "isotope": "69Ga", "quadrupole_coupling_size_MHz": 6.18, "highest_NQR_line_MHz": 3.22}, "Sn": {"Vzz_1e21_V_per_m2": 5.87, "asymmetry": 0.0}}}, "structure": {"cell": {"a": 4.183, "c": 12.85}, "sites": [["Mg", "2g", 0, 0, 0.3422], ["Ga", "1c", 0.5, 0.5, 0], ["Ga", "2e", 0, 0.5, 0.5], ["Ga", "2h", 0.5, 0.5, 0.3397], ["Ga", "4i", 0, 0.5, 0.1801], ["Sn", "1a", 0, 0, 0]], "relaxed_in": "r²SCAN", "starting_structure": "a calculated one from the Alexandria database"}, "ground_state": {"method": "r²SCAN", "program": "dft", "energy_above_hull_meV_per_atom": 126, "magnetic_order": "none"}, "notes_on_the_results": {"notes": ["At Ga1, a coarser mesh of k-points changes the gradient by 12%.", "At Ga2, a coarser mesh of k-points changes the gradient by 14%.", "At Ga3, a coarser mesh of k-points changes the gradient by 5%.", "At Ga4, a coarser mesh of k-points changes the gradient by 10%.", "By Löwdin's projections, Ga1's p orbital along the axis of Vzz holds 0.56 electrons, and the two across it 0.60 each on average; Ga2's p orbital along the axis of Vzz holds 0.62 electrons, and the two across it 0.79 each on average; Ga3's p orbital along the axis of Vzz holds 0.61 electrons, and the two across it 0.79 each on average. These counts move charge from anions to cations, so they compare only between sites with like neighbours, and to about 0.03 electron. In our tests an imbalance of under 0.2 electron followed the gradient poorly.", "At Mg and Sn, a coarser mesh of k-points may change the gradient by up to a quarter, or by 0.04 × 10²¹ V/m² where it is small.", "At Mg the asymmetry comes out as 0.00, and 25Mg's coupling and highest NQR line as 0.156 and 0.047 MHz. Only Vzz is given as a value, and it shows only that the gradient is near zero, since in a metal so small a one may be mostly the k-mesh's noise."]}, "run_times": {"this_property": ["r²SCAN single point with electric field gradients (12 atoms, 864 k-points): 10 s on 16 vCPUs (AMD EPYC).", "r²SCAN single point with electric field gradients (12 atoms, 392 k-points): 28 s on 4 vCPUs (AMD EPYC).", "r²SCAN single point (12 atoms, 392 k-points): 45 s on 4 vCPUs (AMD EPYC).", "Together these used 7.5 vCPU-minutes."]}}